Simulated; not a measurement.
{"formula": "Li2Sr4Al2Ta2ON8", "space_group": "P2_1/c", "property": "electric field gradients and quadrupole couplings", "method": {"name": "r²SCAN", "program": "dft", "known_error": "In our tests on 74 crystals, 83 quadrupole couplings of various elements lay typically 10% from the measured ones, and within 25% four times in five, though small ones can be far off."}, "notes": ["The gradients are for atoms at rest. Vzz is the tensor's principal value of largest size. A coupling is the size of eQVzz/h, for the isotope's tabulated quadrupole moment Q (Stone, IAEA, INDC(NDS)-0833, 2021). A site's number counts its element's sites in the structure's order.", "Spin–orbit coupling is left out, which can move the gradients at and beside Ta. In our tests it moved some heavy elements' by next to nothing, and Bi's in Bi₂Se₃ by over half.", "The remaining notes are on the crystal's structure and ground state.", "The gap in r²SCAN is typically 20 to 30% too narrow, by our tests."], "structure": {"cell": {"a": 6.006, "b": 9.996, "c": 10.853, "beta": 120.11}, "sites": [["Li", "4e", 0.3079, 0.0121, 0.0034], ["Sr", "4e", 0.0662, 0.2431, 0.0718], ["Sr", "4e", 0.2622, 0.5642, 0.7967], ["Al", "4e", 0.3849, 0.2463, 0.9027], ["Ta", "4e", 0.2754, 0.599, 0.24], ["O", "2a", 0, 0, 0], ["N", "4e", 0.0676, 0.1671, 0.3305], ["N", "4e", 0.3153, 0.0871, 0.7965], ["N", "4e", 0.3839, 0.632, 0.1011], ["N", "4e", 0.4964, 0.6959, 0.411]], "relaxed_in": "r²SCAN", "starting_structure": "a calculated one from the Materials Project"}, "values": {"sites": {"Li": {"Vzz_1e21_V_per_m2": -0.26, "asymmetry": 0.08, "isotope": "7Li", "quadrupole_coupling_size_MHz": 0.25, "highest_NQR_line_MHz": 0.125}, "Sr1": {"Vzz_1e21_V_per_m2": 2.4, "asymmetry": 0.66, "isotope": "87Sr", "quadrupole_coupling_size_MHz": 17.7, "highest_NQR_line_MHz": 2.85}, "Sr2": {"Vzz_1e21_V_per_m2": -6.53, "asymmetry": 0.79, "isotope": "87Sr", "quadrupole_coupling_size_MHz": 48.1, "highest_NQR_line_MHz": 7.6}, "Al": {"Vzz_1e21_V_per_m2": 0.88, "asymmetry": 0.53, "Vzz_axis": "at 69° to its shortest bond (to N)", "isotope": "27Al", "quadrupole_coupling_size_MHz": 3.12, "highest_NQR_line_MHz": 0.892}, "Ta": {"Vzz_1e21_V_per_m2": 13.4, "asymmetry": 0.68, "isotope": "181Ta", "quadrupole_coupling_size_MHz": 1024, "highest_NQR_line_MHz": 209}, "O": {"Vzz_1e21_V_per_m2": 2.93, "asymmetry": 0.59, "isotope": "17O", "quadrupole_coupling_size_MHz": 1.82, "highest_NQR_line_MHz": 0.514}, "N1": {"Vzz_1e21_V_per_m2": -1.87, "asymmetry": 0.29, "isotope": "14N", "quadrupole_coupling_size_MHz": 0.924, "highest_NQR_line_MHz": 0.761}, "N2": {"Vzz_1e21_V_per_m2": -2.1, "asymmetry": 0.68, "isotope": "14N", "quadrupole_coupling_size_MHz": 1.04, "highest_NQR_line_MHz": 0.955}, "N3": {"Vzz_1e21_V_per_m2": -1.82, "asymmetry": 0.49, "isotope": "14N", "quadrupole_coupling_size_MHz": 0.901, "highest_NQR_line_MHz": 0.785}, "N4": {"Vzz_1e21_V_per_m2": -1.23, "asymmetry": 0.61, "isotope": "14N", "quadrupole_coupling_size_MHz": 0.607, "highest_NQR_line_MHz": 0.548}}}, "ground_state": {"method": "r²SCAN", "program": "dft", "energy_above_hull_meV_per_atom": 4, "magnetic_order": "none"}, "notes_on_the_results": {"notes": ["By Löwdin's projections, Al's p orbital along the axis of Vzz holds 0.50 electrons, and the two across it 0.52 each on average. These counts move charge from anions to cations, so they compare only between sites with like neighbours, and to about 0.03 electron. In our tests an imbalance of under 0.2 electron followed the gradient poorly."]}, "run_times": {"this_property": ["r²SCAN single point with electric field gradients (38 atoms, 72 k-points): 18 s on 16 vCPUs (AMD EPYC).", "r²SCAN single point (38 atoms, 72 k-points): 34 s on 16 vCPUs (AMD EPYC).", "Together these used 14 vCPU-minutes."]}}